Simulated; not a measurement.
{"formula": "ZrMo2O8", "space_group": "C2/m", "property": "dielectric response", "method": {"name": "r²SCAN perturbation theory for the field, and r²SCAN+rVV10 finite displacements for the vibrations, at 0 K", "program": "dft", "known_error": "In our tests against measurements, in r²SCAN, electronic permittivities under 5, in transition metals' compounds, were typically 10% off (4 crystals), and static ones under 20 were 4% off (85, mostly measured at room temperature)."}, "notes": ["The indices and the reflectance, at normal incidence, hold well below the gap and above the vibrations, and the polarisability is by Clausius and Mossotti's relation. A single permittivity is a mean over directions, and the single index and the reflectance follow from the mean electronic permittivity. The principal indices are listed lowest first, and the birefringence is their spread.", "Tensors have x along a and y in the plane of a and b, and a Born tensor is that of the atom at its site's listed position, with a row for each direction of the field. An element's sites are numbered in the structure's order.", "The listed frequencies are harmonic, at Γ and transverse, with each degenerate set given once. Stability away from Γ wasn't calculated.", "The remaining notes are on the crystal's structure and ground state.", "In a wide-gap oxide of Ti, V, Nb, Ta, Mo or W, the gap in r²SCAN+rVV10 is typically 0 to 15% below the measured edge of absorption, by our tests."], "caution": "The crystal's structure or ground state is in some doubt; see the notes after the results.", "values": {"static_permittivity": 17.1, "electronic_permittivity": 4.22, "ionic_permittivity": 12.9, "refractive_index": 2.05, "principal_refractive_indices": [1.93, 2.108, 2.119], "birefringence": 0.189, "reflectance_below_the_gap": 0.119, "electronic_polarisability_Å3_per_formula_unit": 19.4, "static_permittivity_tensor": [[20.4, 0, 6.3], [0, 17.8, 0], [6.3, 0, 13.1]], "electronic_permittivity_tensor": [[4.35, 0, 0.24], [0, 4.49, 0], [0.24, 0, 3.82]], "born_charges_e": [{"site": "Zr", "mean": 7.37, "tensor": [[7.76, 0, 1.41], [0, 8.46, 0], [-0.94, 0, 5.88]]}, {"site": "Mo", "mean": 5.05, "tensor": [[5.45, 0, 0.09], [0, 5.34, 0], [1.18, 0, 4.37]]}, {"site": "O1", "mean": -2.38, "tensor": [[-4.68, 0, -1.67], [0, -0.96, 0], [-1.18, 0, -1.51]]}, {"site": "O2", "mean": -1.42, "tensor": [[-1.25, 0, -0.54], [0, -0.49, 0], [-0.88, 0, -2.53]]}, {"site": "O3", "mean": -2.47, "tensor": [[-1.7, -1.31, 0.7], [-1.56, -4.06, 1.8], [0.68, 1.56, -1.64]]}], "infrared_active_frequencies_cm-1": [109, 136, 179, 182, 225, 234, 277, 320, 338, 355, 391, 725, 741, 841, 976], "permittivity_that_each_adds": [2.62, 0.01, 0.69, 2.71, 2.49, 0.93, 0.42, 0.34, 0.05, 0.09, 0.28, 1.09, 0.76, 0.4, 0.01], "other_optical_frequencies_cm-1": [81, 114, 177, 183, 212, 213, 299, 323, 378, 378, 423, 754, 757, 922, 992], "highest_polar_longitudinal_frequency_cm-1": 991}, "structure": {"cell": {"a": 9.713, "b": 6.024, "c": 5.384, "beta": 94.35}, "sites": [["Zr", "2a", 0, 0, 0], ["Mo", "4i", 0.3452, 0, 0.3171], ["O", "4i", 0.1612, 0, 0.2839], ["O", "4i", 0.3882, 0, 0.6324], ["O", "8j", 0.107, 0.2446, 0.8243]], "relaxed_in": "r²SCAN+rVV10", "starting_structure": "a calculated one from the Materials Project"}, "ground_state": {"method": "r²SCAN+rVV10", "program": "dft", "energy_above_hull_meV_per_atom": 26, "magnetic_order": "none"}, "notes_on_the_results": {"notes": ["Of the 12.9 that the ions add to the mean permittivity, 2.71 comes from the vibration at 182 cm⁻¹ (kinetic energy 62% Zr, 26% O and 12% Mo), 2.62 from that at 109 cm⁻¹ (82% O and 15% Mo) and 2.49 from that at 225 cm⁻¹ (56% O and 44% Zr). The polar vibrations' mean frequency, weighted by what each adds and taken over inverse squares, is 178 cm⁻¹.", "The lowest optical vibration's kinetic energy is 84% O and 16% Mo, and the highest one's 99% O.", "The structure's symmetry forbids piezoelectricity.", "The remaining notes are on the crystal's structure and ground state.", "The crystal's relaxation moved far from the starting structure.", "The crystal lies 26 meV per atom above another structure of this formula, a measured one (COD 1540280) in space group C2/c."]}, "run_times": {"this_property": ["r²SCAN+rVV10 finite-difference Γ-point phonons with their ground state (11 atoms, 72 k-points): 2.3 min on 16 vCPUs (AMD EPYC).", "r²SCAN DFPT permittivity and Born charges with their ground state (11 atoms, 72 k-points, 288-point k-mesh for the field's response in a reduced basis): 52 s on 16 vCPUs (AMD EPYC).", "Together these used 51 vCPU-minutes."]}}